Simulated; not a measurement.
{"formula": "BiSe2", "space_group": "C2/m", "property": "lattice thermal conductivity", "of": {"temperature_K": 600}, "method": {"name": "the phonons' Boltzmann equation with three-phonon, four-phonon and isotope scattering, and wave-like tunnelling between branches, on forces from r²SCAN+rVV10", "program": "The DFT code, phono3py 4.13 and FourPhonon 1.3, with our own scripts for the force constants", "known_error": "In our tests near 300 K, some in PBEsol, crystals that were too anharmonic for this method or had imaginary modes came out at 0.3 to 4 times the measured value."}, "notes": ["An element's sites are numbered in the order in which the structure lists them.", "Wavevectors q are in the reciprocal axes of the conventional cell.", "The vibrations are calculated without spin–orbit coupling, which can shift them with such heavy atoms.", "The remaining notes are on the crystal's structure and ground state.", "A crystal with this formula and space group has been made, but this one began from another, predicted structure, and needn't have the same arrangement of atoms.", "The ground state's two gaps alone don't show whether spin–orbit coupling has inverted the bands.", "Without spin–orbit coupling, the gap in r²SCAN+rVV10 of a compound of Pb, Bi or Po can be far wider than the real one, as it is in PbTe and Bi₂Te₃.", "With spin–orbit coupling a gap in r²SCAN+rVV10 is usually too narrow, unless the bands are inverted, so it needn't be nearer the real one than the gap without."], "caution": "Some of these results are doubtful; see the notes after them.", "values": {"conductivity_W_per_m_K": null}, "structure": {"cell": {"a": 9.819, "b": 4.335, "c": 8.095, "beta": 94.78}, "sites": [["Bi", "4i", 0.1917, 0, 0.2197], ["Se", "4i", 0.1305, 0, 0.8544], ["Se", "4i", 0.3869, 0, 0.5338]], "relaxed_in": "r²SCAN+rVV10", "starting_structure": "a calculated one from the Alexandria database"}, "ground_state": {"method": "r²SCAN+rVV10", "program": "dft", "energy_above_hull_meV_per_atom": 76, "magnetic_order": "none"}, "notes_on_the_results": {"notes": ["The conductivity isn't settled, since in displacements as large as thermal motion's at 600 K the cubic forces are 30.7% of the harmonic ones, and we trust force constants of the lattice at rest only up to 30%. The fitted force constants give no imaginary phonon.", "Its phonons' widths are on average 18.7% of their frequencies, counting none as over 100%, where we trust this perturbation theory only up to 8%. The solution itself came to 0.42 W/(m K), as a mean over directions. That and the figures below may be far off, and count as no values. In our tests, crystals that were too anharmonic mostly came out at 0.4 to 0.9 times their measured conductivities, but CuI at 4 times. The force constants were fitted to the forces in 244 randomly displaced supercells, with Born charges found by perturbation theory with r²SCAN.", "By direction, the solution came to 0.40 W/(m K) along a, 0.43 along b and 0.43 along c, and its principal values are 0.38, 0.43 and 0.46. The lowest lies 31° from the normal to b and c.", "The heat capacity is 1.44 MJ/(m³ K). In displacements as large as classical thermal motion's, the cubic forces are 31% of the harmonic ones. The strongest bonds set that figure, which says little of a loosely held atom. Over all the modes, most of which carry little heat, the phonons' widths are on average 18.7% of their frequencies. Four-phonon collisions make 26% of the scattering of those that carry the heat.", "Half of the heat is carried by phonons below 29 cm⁻¹, and nine tenths below 89, in a spectrum that reaches 282 and whose widest gap runs from 168 to 272. Half is carried by free paths of over 1.7 nm, in modes that hold 2.9% of the heat capacity. Half is carried by phonons that are faster than 1.3 km/s, and half by those that live longer than 1.4 ps. These medians follow whichever modes still carry the heat, so more scattering can raise them.", "By frequency, in steps of 20 cm⁻¹ from zero, the shares of the heat are 35, 25, 17, 9, 6 and 4%, with 4% above 120. By branch, counted from the lowest at each wavevector, the first 6 carry 21, 20, 21, 11, 8 and 6%, and the other 12 together 12%.", "These are the 8 modes with the largest shares of the heat on this mesh of 2,142 wavevectors, each with its number of equivalent wavevectors, its frequency, speed and lifetime, and their joint share: branch 3 at q = (0, 1/17, 0), ×2, 12 cm⁻¹, 2.7 km/s, 23 ps, 3.1%; branch 1 at q = (1/7, 0, 0), ×2, 6 cm⁻¹, 1.4 km/s, 41 ps, 1.6%; branch 3 at q = (1/7, 1/17, 0), ×4, 20 cm⁻¹, 2.8 km/s, 5.7 ps, 1.5%; branch 2 at q = (0, 1/17, 0), ×2, 6 cm⁻¹, 1.4 km/s, 42 ps, 1.4%; branch 3 at q = (0, 1/17, 1/9), ×4, 18 cm⁻¹, 2.8 km/s, 5.5 ps, 1.4%; branch 3 at q = (0, 0, 1/9), ×2, 14 cm⁻¹, 3.1 km/s, 7.0 ps, 1.3%; branch 3 at q = (1/7, 0, 0), ×2, 16 cm⁻¹, 3.2 km/s, 5.9 ps, 1.2%; branch 2 at q = (1/7, 1/17, 0), ×4, 10 cm⁻¹, 1.7 km/s, 11 ps, 1.1%. The modes nearest Γ also stand for the longer waves that the mesh misses, so their shares, and those of the lowest frequencies, depend on the mesh. The four-phonon rates are sampled at random, so the lifetime and share of a mode that is scattered mostly that way can be far off.", "It would be 20% higher without four-phonon scattering, the same with one isotope of each element, and the same by relaxation times, which treat every collision as resisting the flow. Tunnelling between modes gives 49% of it, or 0.21 W/(m K), which is left out of the shares of the heat above. Our own correction for the longest sound waves, which phono3py's mesh samples poorly, gives 4% of the conductivity. In grains of 100 nm, whose walls scatter every phonon, it is 0.41 W/(m K), or 98% as much. That includes 0.21 W/(m K) of tunnelling, which was calculated again with the walls' scattering added to the modes' widths. Of the heat in those grains, tunnelling aside, half is carried below 32 cm⁻¹ and nine tenths below 92, and the lowest three branches carry 59%. With tunnelling, the conductivity within such a grain is 0.39 W/(m K) along a, 0.41 along b and 0.42 along c. Tunnelling isn't calculated again for the mean values without four-phonon scattering and with one isotope of each element, but is held at 0.21 W/(m K).", "By the fitted force constants, the lowest optical mode at Γ is 33 cm⁻¹, moving the atoms mostly along b, with 72% of its kinetic energy on Bi and 28% on Se (18% on Se2); and the lowest mode of the waves that double the cell, at the zone-boundary point q = (1, 0, 0), is 13 cm⁻¹, moving the atoms mostly along b, with 63% of its kinetic energy on Bi and 37% on Se (19% on Se1 and 17% on Se2). Under 40 cm⁻¹ the fit can be off by tens of cm⁻¹, and can hide a weak instability. A mode can be low because its atoms are heavy, so these shares needn't show which atom is held most loosely.", "At 600 K its phonons are strongly damped. Heat then also shifts their frequencies, which is left out, and can change the value by a third or more.", "Its harmonic spectrum, by frozen waves, leaves it unsettled whether any mode is imaginary.", "The remaining notes are on the crystal's structure and ground state.", "Another structure of this formula, one from the Materials Project in space group C2/m too but with its atoms arranged differently, lies 61 meV per atom below the crystal."]}, "run_times": {"this_property": ["Drawing of randomly displaced supercells: 1 s on 4 vCPUs (AMD EPYC).", "r²SCAN+rVV10 single point, 86 runs: from 8 s (24 atoms, 12 k-points) to 21 s (30 atoms, 18 k-points) on 16 vCPUs (AMD EPYC), summing to 15 min.", "r²SCAN+rVV10 single point, 162 runs: from 13 s (18 atoms, 2×2×2 k-mesh) to 38 s (24 atoms, 2×2×2 k-mesh) on 4 vCPUs, summing to 61 min.", "r²SCAN DFPT permittivity and Born charges with their ground state (6 atoms, 240 k-points, further k-points of its own for the field's response): 63 s on 16 vCPUs (AMD EPYC).", "phono3py and FourPhonon, phonon Boltzmann transport with three-phonon scattering and randomly sampled four-phonon processes, after a fit of force constants to given forces (6 atoms, 2,142 three-phonon q-points): 7.5 min on 16 vCPUs (AMD EPYC).", "Together these used 10 vCPU-hours."]}}